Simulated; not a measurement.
{"formula": "Ca2LaSc", "space_group": "P4mm", "property": "orbital make-up of the electronic states", "method": {"name": "r²SCAN, with Löwdin's projections of the states", "program": "our DFT code", "known_error": "In our tests on 61 crystals, our DFT code and VASP agreed within 0.05 eV on a centre and 1 point on a share nine times in ten, but another choice of orbitals often changes a share by 10 to 60% of itself, and typically moves a centre by 0.1 eV, or by 0.3 for an early metal's d and 0.7 for a metal's p."}, "notes": ["Our DFT code projects the states on free atoms' orbitals, made orthogonal by Löwdin's method, and our own script averages over energy, so counts and shares are approximate.", "A shell's centre is the mean energy of the middle 80% of its filled states, over all its element's atoms, and its marks are the means around their 10% and 90% points. Its count includes its share of the bonds, so a formally empty shell has one too.", "Energies are from the Fermi level, and states are counted down to −12 eV, or −17 for La 5d and Sc 3d. A shell may have gaps between its marks, so its centre is a mean and needn't be a level. Weight in a distant band can pull a mark far out, and the centre too.", "Densities of states are of both spins, and are converged to about 5%, except beside narrow peaks and in dips. Those at the Fermi level are averaged over about 0.1 eV, so beside a steep edge they take in its tail.", "The rest of the states lies in shells that aren't named, such as most elements' outer s, or in no orbital, as between the atoms. Most metals' empty p shells aren't projected on, so their neighbours' counts and shares take in part of that weight.", "The empty d shell of Ca is projected on for the shares, and not for the counts.", "The d shells of Ca, La and Sc are wide enough to take in part of the neighbours' states, so their weight in the filled states and at the Fermi level can be too high.", "The f shell of La is empty in the free atom, so its count is mixed in from other states, and its weight in the filled states and at the Fermi level depends much on the projection."], "caution": "The crystal's structure or ground state is in some doubt; see the notes after the results.", "structure": {"cell": {"a": 3.849, "c": 9.931}, "sites": [["Ca", "1a", 0, 0, 0], ["Ca", "1b", 0.5, 0.5, 0.287], ["La", "1a", 0, 0, 0.5716], ["Sc", "1b", 0.5, 0.5, 0.7745]], "relaxed_in": "r²SCAN", "starting_structure": "a calculated one from the Alexandria database"}, "values": {"filled_shells": {"La 5d": {"electrons_per_atom": 2.8, "centre_eV": -0.77, "lower_mark_eV": -1.8, "upper_mark_eV": -0.2}, "La 4f": {"electrons_per_atom": 0.1, "centre_eV": -0.46, "lower_mark_eV": -1.1, "upper_mark_eV": -0.1}, "Sc 3d": {"electrons_per_atom": 1.7, "centre_eV": -0.6, "lower_mark_eV": -1.5, "upper_mark_eV": -0.2}}, "states_at_the_fermi_level_per_eV_per_atom": 0.87, "mean_states_per_eV_per_atom_in_ranges_from_the_fermi_level": {"−1.5 to 0 eV": 1.11, "−0.3 to 0 eV": 1.41, "0 to 0.3 eV": 0.8, "0 to 1.5 eV": 1.76}, "shares_at_the_fermi_level_percent": {"Ca 3d": 29, "La 5d": 27, "Sc 3d": 19, "La 4f": 2, "the rest": 24}, "states_at_the_fermi_level_per_eV_per_atom_of_its_element": {"Ca 3d": 0.5, "La 5d": 0.95, "La 4f": 0.067, "Sc 3d": 0.65}}, "ground_state": {"method": "r²SCAN", "program": "our DFT code", "energy_above_hull_meV_per_atom": 94, "magnetic_order": "ferromagnetic", "kind_of_order_is_decided_in_this_method": false}, "notes_on_the_results": {"notes": ["Within 1.5 eV of the Fermi level the density of states, per eV and atom and averaged over about 0.1 eV, is highest (2.65) at the upper end of that range. Within 1.5 eV of the Fermi level it is lowest (0.51) at −1.35 eV.", "The remaining notes are on the crystal's structure and ground state.", "The magnetic order is undecided, since the lowest states are too close to rank with confidence. DFT often gives a metal weak moments that the real one lacks, so this one's may not be real."]}, "run_times": {"this_property": ["Our DFT code, r²SCAN single point with density of states, 4 runs (4 atoms, 324 k-points, 2,023-point k-mesh for the density of states, spin-polarised): 15 to 27 s each on 16 vCPUs, summing to 77 s.", "Of these, the runs added for the analysis of the shells (methods run: r²SCAN) used 12 vCPU-minutes.", "Of these, the runs added for the analysis of the Fermi level (methods run: r²SCAN) used 8.8 vCPU-minutes.", "A calculation may also rest on runs that weren't added for it."]}}